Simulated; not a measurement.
{"formula": "Sc3As2Se", "space_group": "Immm", "property": "relaxed structure and formation energy", "method": {"name": "r²SCAN", "program": "dft", "known_error": "On compounds other than oxides and halides in our tests, it missed measured formation enthalpies by 0.06 eV per atom and volumes by 1.6% on average. Its competing phases and elements may have used any of our builds. Put on one zero, their energies agreed within 0.13 meV per atom in nine of ten, but about one magnetic run in fifty ended in another state."}, "notes": ["A learned potential took the relaxation's first steps, and DFT finished it. No distortion of lower symmetry was looked for, except any that an order of spins or orbitals brings, so the crystal may be unstable against one.", "The hull is built from a list of measured and predicted phases of these elements, in the same method. Most of those were relaxed by a learned potential and then loosely by DFT, which in a few left the potential's cell as it was.", "In our tests the cohesive energies of 22 transition metals missed by 0.4 eV per atom on average, and a compound carries its elements' errors in proportion.", "The states at the Fermi level are averaged over about 0.1 eV.", "A label such as Sc1 counts that element's sites, in the structure's order.", "The formation energy is relative to hcp Sc (ferromagnetic in r²SCAN, unlike the real metal; the moments lower that metal by about 40 meV per Sc atom), black As (not its usual form) and trigonal Se.", "Our list of phases has no other structure of this formula, so none was compared."], "values": {"formation_energy_eV_per_atom": -1.725, "energy_above_hull_meV_per_atom": 0, "cohesive_energy_eV_per_atom": 5.12, "band_gap_eV": 0.0, "states_at_fermi_level_per_eV_per_atom": 0.3, "unenhanced_sommerfeld_coefficient_mJ_per_K2_per_mol_of_atoms": 0.71, "density_g_per_cm3": 4.92, "volume_Å3_per_atom": 20.46, "magnetic_order": "none", "dimensions_of_bonding": 3, "is_polar": false, "nearest_neighbours_Å": {"Sc–As": 2.69, "Sc–Se": 2.73}, "neighbours": {"Sc1": "4 As at 2.72 Å and 2 Se at 2.73 Å [ScAs₄Se₂ octahedron]", "Sc2": "4 As (2 at 2.69 and 2 at 2.74 Å) and 2 Se at 2.80 Å [ScAs₄Se₂ octahedron]", "As": "6 Sc (2 at 2.69, 2 at 2.72 and 2 at 2.74 Å)", "Se": "6 Sc (2 at 2.73 and 4 at 2.80 Å)"}, "shortest_distances_of_other_pairs_Å": {"Sc–Sc": 3.79}, "lowest_mixture_of_other_formulas": [{"formula": "Sc4As3Se", "space_group": "Cmmm", "share_of_atoms": 0.667, "formation_energy_eV_per_atom": -1.699, "structure_is_from": "Alexandria"}, {"formula": "Sc2AsSe", "space_group": "P6_3/mmc", "share_of_atoms": 0.333, "formation_energy_eV_per_atom": -1.767, "structure_is_from": "Alexandria"}], "energy_above_that_mixture_meV_per_atom": -3}, "structure": {"cell": {"a": 3.864, "b": 5.468, "c": 11.618}, "sites": [["Sc", "2a", 0, 0, 0], ["Sc", "4i", 0, 0, 0.3261], ["As", "4j", 0.5, 0, 0.165], ["Se", "2d", 0.5, 0, 0.5]], "relaxed_in": "r²SCAN", "before_relaxation": {"source": "a calculated one from the Open Quantum Materials Database", "space_group": "Immm", "cell": {"a": 3.863, "b": 5.458, "c": 11.582}, "sites": [["Sc", "2a", 0, 0, 0], ["Sc", "4i", 0, 0, 0.3268], ["As", "4j", 0.5, 0, 0.165], ["Se", "2d", 0.5, 0, 0.5]]}}, "notes_on_the_results": {"notes": ["Through its 4 As and 2 Se, each Sc shares edges with 12 Sc, and corners with 6 Sc (Sc–As/Se–Sc 176 to 180°).", "The relaxed crystal is itself among the listed phases, one from OQMD.", "No lower state came from starting with parallel spins."]}, "run_times": {"relaxation_and_ground_state": ["The learned potential PET-MAD, first guess at the structure, which DFT may not use (6 atoms): 9 s on 4 vCPUs (Intel Xeon).", "r²SCAN single point, 5 runs (6 atoms): from 4 s (243 k-points, light settings) to 11 s (960 k-points) on 4 vCPUs, summing to 33 s.", "r²SCAN relaxation (6 atoms, 320 k-points, 5 steps): 12 s on 4 vCPUs (AMD EPYC 9R45).", "r²SCAN single point with band energies (6 atoms, 360 k-points, bands at 307 k-points): 15 s on 4 vCPUs (Intel Xeon 6975P-C).", "Together these used 4.6 vCPU-minutes."]}}